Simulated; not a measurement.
{"formula": "Sm3Rh", "space_group": "Pnma", "property": "relaxed structure and formation energy", "method": {"name": "r²SCAN", "program": "our DFT code", "known_error": "On compounds of trivalent lanthanides with 4f in the core in our tests, it missed measured volumes by 1.5% and five formation enthalpies by 0.1 eV per atom on average. Its competing phases and elements may have used one too. Put on one zero, their energies agreed within 0.13 meV per atom in nine of ten, but about one magnetic run in fifty ended in another state."}, "notes": ["A learned potential took the relaxation's first steps, and DFT finished it. No distortion of lower symmetry was looked for, except any that an order of spins or orbitals brings, so the crystal may be unstable against one.", "The hull is built from a list of measured and predicted phases of these elements, in the same method. Most of those were relaxed by a learned potential and then loosely by DFT, which in a few left the potential's cell as it was.", "The states at the Fermi level are averaged over about 0.1 eV.", "A label such as Sm1 counts that element's sites, in the structure's order.", "Our list of phases has no other structure of this formula, so none was compared.", "Sm is calculated as trivalent, with its 4f electrons held in the core, so their moment and levels are left out. Its PAW file is pslibrary's, regenerated with an added f projector that was set by agreement with VASP."], "caution": "Some of these results are doubtful; see the notes after them.", "structure": {"cell": {"a": 7.224, "b": 9.826, "c": 6.421}, "sites": [["Sm", "4c", 0.0381, 0.25, 0.1435], ["Sm", "8d", 0.172, 0.0661, 0.6735], ["Rh", "4c", 0.3788, 0.25, 0.9376]], "relaxed_in": "r²SCAN", "before_relaxation": {"source": "a calculated one from the Materials Project", "space_group": "Pnma", "cell": {"a": 7.23, "b": 9.834, "c": 6.421}, "sites": [["Sm", "4c", 0.0383, 0.25, 0.1437], ["Sm", "8d", 0.1718, 0.0662, 0.6735], ["Rh", "4c", 0.3783, 0.25, 0.9368]]}}, "values": {"formation_energy_eV_per_atom": -0.487, "energy_above_hull_meV_per_atom": 0, "band_gap_eV": 0.0, "states_at_fermi_level_per_eV_per_atom": 0.94, "unenhanced_sommerfeld_coefficient_mJ_per_K2_per_mol_of_atoms": 2.21, "density_g_per_cm3": 8.07, "volume_Å3_per_atom": 28.49, "magnetic_order_without_4f_moments": "ferromagnetic", "kind_of_order_is_decided_in_this_method": false, "net_moment_without_4f_moments_μB_per_formula_unit": 0.44, "dimensions_of_bonding": 3, "is_polar": false, "nearest_neighbours_Å": {"Sm–Rh": 2.79}, "neighbours": {"Sm1": "2 Rh at 2.79 and 2.93 Å (141° apart) and 12 Sm at 3.65 to 3.97 Å [1 more Rh at 3.90 Å]", "Sm2": "3 Rh (1 at 2.87, 1 at 2.89 and 1 at 3.48 Å, the nearest two 98° apart) and 10 Sm at 3.58 to 3.80 Å", "Rh": "8 Sm (6 at 2.79 to 2.93 and 2 at 3.48 Å)"}, "lowest_mixture_of_other_formulas": [{"formula": "Sm5Rh2", "space_group": "C2/c", "share_of_atoms": 0.875, "formation_energy_eV_per_atom": -0.552, "structure_is_by_analogy": true}, {"formula": "Sm", "share_of_atoms": 0.125}], "energy_above_that_mixture_meV_per_atom": -3}, "notes_on_the_results": {"notes": ["Its only moments lie outside the 4f shells of Sm. The real crystal's order would be set by the 4f moments, which are left out.", "The formation energy is relative to rhombohedral Sm (with weak antiferromagnetic 5d moments in r²SCAN; another order or stacking of that metal may lie slightly lower) and fcc Rh.", "The relaxed crystal is itself among the listed phases, one from the Materials Project, and the Materials Project or the COD lists a sample in its space group.", "Formation energies here have false steps from one lanthanide to the next. The energy above the hull mostly cancels these steps. These calculations overstate the lanthanides' contraction. In our r²SCAN tests against measured cells, insulators' volumes were typically 2% too large with Pr or Nd and 1 to 2% too small with Dy to Tm, against 0.5% too large with Y, La or Lu.", "The magnetic order is undecided, since the lowest states are too close to rank with confidence. DFT often gives a metal weak moments, outside its 4f shells, that the real one lacks, so this one's may not be real.", "Its lanthanide's own metal may have a lower magnetic order or stacking than we have counted, which could raise the energy above the hull slightly."]}, "run_times": {"relaxation_and_ground_state": ["Our DFT code, r²SCAN single point, 2 runs (16 atoms): 16 s (72 k-points, light settings) and 45 s (24 k-points, spin-polarised) on 4 vCPUs (AMD EPYC).", "Our DFT code, r²SCAN single point, 11 runs (16 atoms): from 15 s (200 k-points) to 2.3 min (72 k-points, spin-polarised, light settings) on 16 vCPUs (AMD EPYC), summing to 9.6 min.", "Our DFT code, r²SCAN relaxation (16 atoms, 90 k-points, spin-polarised, 6 steps): 73 s on 16 vCPUs (AMD EPYC).", "Our DFT code, r²SCAN single point with band energies (16 atoms, 200 k-points, bands at 110 k-points, spin-polarised): 2.0 min on 16 vCPUs (AMD EPYC).", "Together these used 3.5 vCPU-hours."]}}